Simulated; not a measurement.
{"formula": "C12H6N4", "space_group": "C2/c", "property": "relaxed structure and formation energy", "method": {"name": "r²SCAN+rVV10", "program": "dft", "known_error": "On molecular and organic crystals with hydrogen in our tests, none with a Hubbard U, it put 14 formation energies 0.1 eV per atom below their measured enthalpies, and made volumes 5% too small, on average. Its competing phases and elements may have used any of our builds. Put on one zero, their energies agreed within 0.13 meV per atom in nine of ten, but about one magnetic run in fifty ended in another state."}, "notes": ["The hull is built from a list of measured and predicted phases of these elements, in the same method. Most of those were relaxed by a learned potential and then loosely by DFT, which in a few left the potential's cell as it was.", "The formation energy leaves out zero-point energy, which matters with so much hydrogen.", "The cohesive energy is relative to free atoms, and not to free molecules.", "An organic compound can lie far above the hull and still keep, since its bonds change only over high barriers.", "The groups are judged by their atoms' distances, and leave out bonds to metals.", "A label such as C1 counts that element's sites, in the structure's order.", "The formation energy is relative to graphite, H₂ molecules and N₂ molecules.", "Our list of phases has no other structure of this formula, so none was compared.", "In a crystal of molecules, the gap in r²SCAN+rVV10 was typically 35 to 45% narrower than by G₀W₀ in our tests."], "values": {"formation_energy_eV_per_atom": 0.224, "energy_above_hull_meV_per_atom": 369, "cohesive_energy_eV_per_atom": 5.49, "band_gap_eV": 4.26, "gap_is_direct": true, "least_direct_gap_eV": 4.26, "density_g_per_cm3": 1.47, "volume_Å3_per_atom": 10.59, "magnetic_order": "none", "covalent_groups_of_non_metals_per_formula_unit": {"C12H6N4": 1}, "dimensions_of_bonding": 0, "is_polar": false, "nearest_neighbours_Å": {"C–H": 1.08, "C–N": 1.15, "C–C": 1.39}, "neighbours": {"C1 and C2": "1 H at 1.08 Å and 2 C at 1.39 Å (C–C–C 120°)", "C3": "3 C (2 at 1.39 and 1 at 1.53 Å)", "C4 and C6": "1 N at 1.15 Å and 1 C at 1.46 Å (N–C–C 177 to 179°)", "C5": "1 H at 1.10 Å and 3 C (2 at 1.46 and 1 at 1.53 Å)", "H1, H2 and H3": "1 C at 1.08 to 1.10 Å", "N1 and N2": "1 C at 1.15 Å"}, "lowest_mixture_of_other_formulas": [{"formula": "C", "share_of_atoms": 0.477}, {"formula": "C3H6N6", "space_group": "P2_1/c", "share_of_atoms": 0.341, "formation_energy_eV_per_atom": -0.23}, {"formula": "NH3", "space_group": "P2_13", "share_of_atoms": 0.182, "formation_energy_eV_per_atom": -0.365, "structure_is_from": "the Materials Project"}], "energy_above_that_mixture_meV_per_atom": 369}, "measured": ["Measured at an unlisted temperature: a = 18.425 Å, b = 7.240 Å, c = 7.647 Å and β = 101.13° (Arena et al., Acta Crystallographica C, 1998; COD 2007976). The relaxed volume is 6.9% smaller. In the measured cell, the relaxed fractional coordinates put every atom but H within 0.10 Å of its measured place, and every H within 0.22 Å. A measured place of H is often rough, above all where it was found with X-rays, which hardly see H and put it too near the atom that it is bonded to.", "Measured: volume 11.37 Å³/atom (293 K, diffraction)."], "structure": {"cell": {"a": 17.972, "b": 7.2, "c": 7.303, "beta": 99.64}, "sites": [["C", "8f", 0.0002, 0.1926, 0.4959], ["C", "8f", 0.0643, 0.0959, 0.0802], ["C", "8f", 0.0647, 0.0971, 0.5762], ["C", "8f", 0.1201, 0.3782, 0.7441], ["C", "8f", 0.1364, 0.2061, 0.6523], ["C", "8f", 0.1902, 0.0951, 0.7793], ["H", "8f", 0, 0.3426, 0.49], ["H", "8f", 0.1136, 0.1734, 0.1438], ["H", "8f", 0.1647, 0.2479, 0.5362], ["N", "8f", 0.1065, 0.4859, 0.3147], ["N", "8f", 0.2311, -0.0012, 0.3765]], "relaxed_in": "r²SCAN+rVV10", "before_relaxation": {"source": "a measured one from the Crystallography Open Database", "space_group": "C2/c", "cell": {"a": 18.425, "b": 7.24, "c": 7.647, "beta": 101.13}, "sites": [["C", "8f", 0.0016, 0.1904, 0.4934], ["C", "8f", 0.0624, 0.0959, 0.0813], ["C", "8f", 0.0641, 0.0955, 0.575], ["C", "8f", 0.1196, 0.3729, 0.7425], ["C", "8f", 0.1349, 0.2026, 0.65], ["C", "8f", 0.1888, 0.0899, 0.7731], ["H", "8f", 0.0026, 0.33, 0.4857], ["H", "8f", 0.1057, 0.1658, 0.1392], ["H", "8f", 0.159, 0.2389, 0.557], ["N", "8f", 0.1072, 0.4964, 0.313], ["N", "8f", 0.2285, 0.003, 0.3658]]}}, "notes_on_the_results": {"notes": ["DFT reaches this structure both by itself and after a learned potential has taken the relaxation's first steps. No distortion of lower symmetry was looked for, except any that an order of spins or orbitals brings, so the crystal may be unstable against one.", "Its volume ends 7% smaller than in the measured structure from which it began. The calculation leaves out thermal and zero-point expansion.", "The strongest bonds, judged by their lengths, form separate C₁₂H₆N₄ groups, and the shortest contact between those is H–H at 2.27 Å. Between atoms other than H it is C–N at 3.08 Å.", "No moments survive from a start with parallel spins.", "The band gap is direct, at the zone-boundary point k = (1, 0, 0). The valence bands are as high at the zone-boundary point k = (0.5, 0.5, 0), to within 0.01 eV. Here k is in the reciprocal axes of the conventional cell."]}, "run_times": {"relaxation_and_ground_state": ["The learned potential PET-MAD, first guess at the structure, which DFT may not use (44 atoms): 22 s on 4 vCPUs (AMD EPYC).", "r²SCAN+rVV10 single point, 2 runs (44 atoms, 30 k-points, spin-polarised): 14 to 23 s each on 16 vCPUs (Intel Xeon).", "r²SCAN+rVV10 relaxation, 5 runs (44 atoms): from 11 s (30 k-points, 2 steps) to 38 s (30 k-points, 14 steps) on 16 vCPUs (Intel Xeon), summing to 91 s.", "r²SCAN+rVV10 single point with band energies, 2 runs (44 atoms, 30 k-points): 11 s (bands at 23 k-points) and 25 s (bands at 66 k-points) on 16 vCPUs (Intel Xeon).", "Together these used 45 vCPU-minutes."]}}